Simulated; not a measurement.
{"step": "Ru(hfac)2(CO)2* → Ru(hfac)(CO)2* + hfac*", "covered_by": "Al*, 21 in the cell, or 13.2 a nm²", "abbreviations": {"hfac": "hexafluoroacetylacetonate, C5HO2F6"}, "face": "Ru(0001)", "about": "Part of a network of reactions for the thermal atomic layer deposition of Ru on itself. The slab was cut from the crystal at rev-vdW-DF2's lattice (a = 2.711, c = 4.276 Å), and is 6.4 Å thick, with its lowest 50% of atoms held. In rev-vdW-DF2's tests of this slab with Cl, CO and an adatom, a finer k-mesh than the energies' moved an energy of adsorption by up to 0.01 eV (0.5%), a wider cell (where the site was the same) by 0.01 eV (0.6%), and more held layers by 0.07 eV (3.3%), where the percentages are of those energies' mean size.", "method": "Plane-wave PAW DFT in our DFT code. rev-vdW-DF2 made the structures and vibrations, from starts that learned potentials proposed, and r²SCAN+rVV10, optB88-vdW and RPBE are single points on those structures. optB88-vdW is close kin to rev-vdW-DF2, so their agreement shows little. RPBE has no dispersion, so it binds large fragments too weakly, to the slab and to each other. A star marks what is adsorbed. Energies are electronic, with no zero-point energy unless they say so. PET-MAD ran with D3 dispersion. The slab is Ru100, with its lowest 50 atoms held, in a cell of 1.59 nm² by 30 Å, with a dipole correction. Its k-mesh is 2×2 shifted for structures and 3×3 shifted for energies, which are extrapolated from a Gaussian smearing of 0.2 eV. Each energy had a search for lower electronic states. rev-vdW-DF2's also tested for a magnet, and the other methods have spin only where it found one. In a bond or a structure the slab's atoms are marked (s) and the layer's (l), and z is from the slab's highest atom under the layer alone. Atoms count as bonded within 1.22 times the sum of their covalent radii plus 0.1 Å, and hollows of different stacking aren't told apart. Wavenumbers are with the slab held still, so by the reduced mass the stretch of a bond to one of its atoms is too low, by up to about half where that atom is much the lighter. The layer is held still too, so the stretch of a heavy atom's bond to one of its light atoms can be several times too low. The layer serves as the surface. Its atoms stay near their places in the lowest arrangement found in which all touch the slab, and none of the slab's moves by over about 1.8 Å. Each energy is taken against that layer alone. Whatever the equation names is added to the whole layer. Whether such a layer would form, or last at a process's temperature, isn't tested here. Each reactant and product is at its lowest found, in a cell of its own with the whole layer.", "the_layer_alone_in_rev-vdW-DF2": {"copies_by_their_bonds": {"Al to 3 Ru": 21}, "contacts_of_bonding_length_between_copies": {"Al–Al": 51}}, "search": "The learned potential PET-MAD began 64 scans, and refined the lowest. DFT tried 2 of its lowest paths, and a lower one may exist. Moves between sites are taken to be faster than the step.", "known_errors": ["Against 15 barriers of small molecules on Ru, Rh, Ir and NiAl, derived from measurements (three are those of functionals that match molecular beams, one of them RPBE), the mean absolute error was 0.41 eV (46% of the mean size) in rev-vdW-DF2, 0.50 (55%) in r²SCAN+rVV10, 0.35 (39%) in optB88-vdW and 0.16 (18%) in RPBE. On average rev-vdW-DF2 put the 7 from the gas 0.56 eV (77%) too low, the 5 splittings on the surface 0.29 eV (31%) too low and the 3 recombinations 0.28 eV (22%) too high. In rev-vdW-DF2, 29 differences between them of over 0.2 eV (0.87 on average) were 58% off, and 86% had the right sign. So rev-vdW-DF2 missed our pass mark (0.2 eV and 25%, with differences under 50% off and 85% right in sign). RPBE met it. Trends between faces are barely tested. No measured case had a halogen, a precursor or a large ligand, or was on Mo or a silicide.", "In all 26 whole reactions that were checked against tabulated enthalpies (of metal halides, carbonyls and RuO₄), all four methods put the way from the gaseous precursor to the film too far uphill, by a mean 1.6 to 1.9 eV a molecule (47% to 57% of the mean size). Their spread doesn't show this error, and how it's shared among the steps is unknown.", "That check is of clean faces. Among spectators only two values were checked, water's binding among O on Ru and CO's barrier to burning among O on Rh (with 0.44 of a layer, against the measured 0.5), and the mean absolute error was 0.18 eV (20% of the mean size) in rev-vdW-DF2, 0.33 (37%) in r²SCAN+rVV10, 0.18 (21%) in optB88-vdW and 0.27 (30%) in RPBE. These are too few for a pass.", "A lower arrangement may exist. A fragment that is no step's reactant has seldom had such a start.", "Of 161 random states and tops on covered faces, a search twice as long from another seed found one lower by over 0.1 eV for 29 (18%), by 1.12 eV at most, and only a higher one for 25. It found one for 1 of the 2 that had none.", "In 14 random cases with no spin in the narrower cells, VASP's r²SCAN+rVV10 gave the saddles' heights over their two ends within 0.008 eV of this program's on average (1.0% of their mean size), and 0.04 eV at worst."], "outcome": "On the lowest proposed path DFT couldn't converge this step's saddle, so the barrier is only an estimate, which may be too high or too low. The top is no stationary point: DFT relaxed it with its reacting coordinates held where PET-MAD's path was highest, and with springs on any other bond within the adsorbate that was about to part. ", "in_rev-vdW-DF2": {"apart": {"Ru(hfac)2(CO)2*": "C to 1 Al (×2); O to 1 Al (×2); O to 2 Al"}, "at_the_top": {"bonds_to_the_slab_Å": {"C2–Al(l)": [2.1], "O3–Al(l)": [1.9, 1.98], "O20–Al(l)": [1.89, 1.96], "C24–Al(l)": [2.17], "O25–Al(l)": [1.8]}, "own_bonds_Å": {"Ru1–C2": 1.86, "C2–O3": 1.41, "Ru1–C4": 1.84, "C4–O5": 1.16, "Ru1–O6": 2.08, "O6–C7": 1.28, "C7–C8": 1.39, "C8–C10": 1.41, "Ru1–O11": 2.18, "C10–O11": 1.26, "C10–C12": 1.54, "C12–F13": 1.35, "C12–F14": 1.35, "C12–F15": 1.35, "C7–C16": 1.54, "C16–F17": 1.35, "C16–F18": 1.35, "C16–F19": 1.36, "O20–C21": 1.39, "C21–C22": 1.34, "C22–C24": 1.49, "Ru1–O25": 2.3, "C24–O25": 1.46, "C24–C26": 1.53, "C26–F27": 1.35, "C26–F28": 1.38, "C26–F29": 1.35, "C21–C30": 1.51, "C30–F31": 1.36, "C30–F32": 1.37, "C30–F33": 1.34}, "bader_charge_e": -4.17, "bader_charges_e": {"Ru1": 1.04, "C2": -0.34, "O3": -1.43, "C4": 0.95, "O5": -1.1, "O6": -1.07, "C7": 0.78, "C8": -0.02, "C10": 0.86, "O11": -1.09, "C12": 1.76, "F13": -0.62, "F14": -0.62, "F15": -0.63, "C16": 1.75, "F17": -0.63, "F18": -0.63, "F19": -0.64, "O20": -1.45, "C21": 0.44, "C22": 0.02, "C24": -0.02, "O25": -1.27, "C26": 1.69, "F27": -0.63, "F28": -0.68, "F29": -0.63, "C30": 1.74, "F31": -0.63, "F32": -0.64, "F33": -0.62}, "work_function_eV": {"the_layer_alone": 4.56, "with_it": 5.04}}}, "notes": ["Ru(hfac)2(CO)2* is taken as it lands from the gas, with no full bond from its Ru to the slab. A form with one may be much lower, and may be the one in which it lands on another face.", "On the clean face, the saddle's mode hardly changes the reacting Ru–O distance, so it's mainly another motion, such as a turn, a slide or an approach to the slab.", "The two faces' tops are bound in unlike ways, so their difference includes a change of path."], "doubts": ["Some of these results are doubtful; see the notes after them."], "notes_on_the_results": {"doubts": ["Ru(hfac)2(CO)2* moves an atom of the slab or the layer by 1.42 Å, so it doesn't simply lie on the face as that was cut.", "In rev-vdW-DF2 1 of 5 starts of Ru(hfac)2(CO)2* didn't stay as they were. The lowest of those moved an atom of the surface by 2.3 Å, 0.39 eV below the given state, which may be short-lived.", "The top moves an atom of the slab or the layer by 1.41 Å, so it doesn't simply lie on the face as that was cut."]}, "run_times": ["a search for a fragment's layers with the learned potential PET-MAD (131 atoms): 2,350 s on 16 vCPUs (Intel Xeon).", "anneals by molecular dynamics, and relaxations with a learned potential, and not DFT (121 atoms): 147 s on one shared H100.", "relaxations with a learned potential, and not DFT (121 atoms): 2 s on one shared H100.", "rev-vdW-DF2 relaxation of a slab in our DFT code, 5 runs (121 atoms): 115 to 303 s each on 16 vCPUs (AMD EPYC, Intel Xeon).", "rev-vdW-DF2 single point on a slab in our DFT code, with a search for lower electronic states, 2 runs (121 atoms): 125 to 1,157 s each on 16 vCPUs (AMD EPYC, Intel Xeon).", "a search for a fragment's poses with the learned potential PET-MAD (154 atoms): 3,583 s on 16 vCPUs (AMD EPYC).", "a search for a step's saddles with the learned potential PET-MAD (154 atoms): 6,238 s on 16 vCPUs (Intel Xeon).", "a run of our DFT code that needed more memory, 5 runs (121 to 154 atoms): 422 to 10,086 s each on 16 vCPUs (AMD EPYC, Intel Xeon).", "rev-vdW-DF2 search for a saddle and its ends in our DFT code, with the learned potential PET-MAD choosing the steps (154 atoms): 36,895 s on 32 vCPUs (Intel Xeon).", "rev-vdW-DF2 single point on a slab in our DFT code, with a search for lower electronic states, 2 runs (121 to 154 atoms): 595 to 1,390 s each on 32 vCPUs (AMD EPYC, Intel Xeon).", "r²SCAN+rVV10 single point on a slab in our DFT code, with a search for lower electronic states, 2 runs (121 to 154 atoms): 694 to 1,145 s each on 16 vCPUs (Intel Xeon).", "optB88-vdW single point on a slab in our DFT code, with a search for lower electronic states, 2 runs (121 to 154 atoms): 150 to 189 s each on 16 vCPUs (AMD EPYC).", "RPBE single point on a slab in our DFT code, with a search for lower electronic states, 2 runs (121 to 154 atoms): 103 to 319 s each on 16 vCPUs (AMD EPYC, Intel Xeon).", "rev-vdW-DF2 force constants of an adsorbate by finite differences in our DFT code, 3 runs (154 atoms): 3,342 to 5,304 s each on 16 vCPUs (AMD EPYC, Intel Xeon).", "rev-vdW-DF2 force constants of an adsorbate by finite differences in our DFT code, 3 runs (154 atoms): 1,558 to 1,996 s each on 32 vCPUs (AMD EPYC)."]}